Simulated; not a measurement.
{"material": "amorphous Hf₅₉Bi₁₄Ba₆Te₂₁ oxide", "family": "optical oxide films and glasses", "design": {"base": "Hf", "second": "Ba", "second_percent": 6, "third": "Te", "third_percent": 21, "fourth": "Bi", "fourth_percent": 14}, "nominal_atomic_percent": {"Ba": 2.09, "Bi": 4.88, "Hf": 20.56, "O": 65.16, "Te": 7.32}, "method": "One cell of this glass, which learned potentials quenched from the melt and DFT then relaxed. One cell's values scatter about the glass's. Springs kept the hot anions from pairing. So fast a quench leaves more disorder than a real glass has, and the composition may really crystallise or unmix. VASP then calculated the cells in r²SCAN+rVV10 at one k-point, without spin. A cell counts as relaxed if no force is over 0.15 eV/Å. A learned potential proposes how the ions follow a strain or a field, and directions in which it slides are pinned. That can leave one cell's modulus a fifth too high. The moduli are Voigt's averages, an upper bound. Neighbours are counted within 1.32 times the cation's usual distance to its three nearest anions, and their means are over the cations. The mean bond length averages each kind of bond's median. The formation energy is from the elements' crystals and molecules, whose runs had their own cutoff and k-meshes, with no correction. The electrons' responses are plain r²SCAN's. The spectrum is of independent electrons on a finer mesh, with the empty bands raised by HSE06's shift. Tauc's line is fitted where α is 30,000 to 200,000 per cm, and no gap is given where it ends well below the cells' lowest transitions. The index is at 633 nm, from ε∞ in a finite field, with that spectrum's dispersion.", "check_against_measurements": {"summary": "Against measurements on dense films and bulk glasses of oxides and oxynitrides, this method's mean error, and its root-mean-square error in a change, were: density 1% low and 5% (45 cases); Young's modulus 18% low and 21% (29 cases); index 1% high and 3% (34 cases); dielectric constant κ 3% low and 37% (76 cases); Tauc gap 13% low and 23% (31 cases, and 1 with no value). Over amorphous materials of all sorts, they were 1% high and 2% for 50 bond lengths, and 1% high and 13% for 53 coordination numbers. No formation energy or thermal conductivity was compared.", "properties": {"density": {"bar": "met", "least_change_taken_as_resolved": "12%"}, "Young's modulus": {"bar": "missed, with an error in a change of 21% (23% among films), against a bar of 11% and 64% for predicting no change", "least_change_taken_as_resolved": "26%"}, "refractive index": {"bar": "missed, with an error in a change of 4.1% among films, against a bar of 3.5% and 19% for predicting no change", "least_change_taken_as_resolved": "7%"}, "dielectric constant κ": {"bar": "missed, with an error in a change of 37% (45% among films), against a bar of 15% and 90% for predicting no change", "least_change_taken_as_resolved": "57%"}, "Tauc gap": {"bar": "missed, with an error in a change of 23%, against a bar of 9% and 39% for predicting no change", "least_change_taken_as_resolved": "26%"}, "mean bond length": {"bar": "missed, with an error in a change of 2.7% among films, against a bar of 2% and 22% for predicting no change", "least_change_taken_as_resolved": "4%"}, "mean coordination number": {"bar": "missed, with an error in a change of 13% (15% among films), against a bar of 10% and 69% for predicting no change", "least_change_taken_as_resolved": "17%"}}}, "atoms_in_the_cell": {"Ba": 2, "Bi": 4, "Hf": 21, "O": 64, "Te": 7}, "density_g_per_cm3": 7.746, "youngs_modulus_gpa": 87.804, "mean_coordination": 5.647, "mean_bond_length_angstrom": 2.141, "formation_energy_ev_per_atom": -2.896, "static_dielectric_constant": 17.049, "refractive_index": 2.07, "tauc_gap_ev": 4.071, "bulk_modulus_gpa": 70.818, "shear_modulus_gpa": 33.944, "electronic_dielectric_constant": 4.119, "hse06_gap_between_levels_at_gamma_ev": 4.287, "failures": [], "structure_from_the_learned_potential": {"cubic_cell_side_angstrom": 11.327, "positions_angstrom": {"Ba": [[8.745, 5.065, 6.504], [0.075, 3.332, 3.815]], "Bi": [[4.539, 5.743, 0.648], [3.961, 9.122, 7.178], [10.958, 8.613, 6.641], [7.163, 1.91, 4.222]], "Hf": [[6.085, 10.0, 2.39], [9.134, 10.024, 9.014], [8.363, 0.893, 0.856], [5.536, 2.396, 0.805], [0.207, 3.011, 8.004], [3.903, 0.67, 3.405], [1.51, 6.099, 9.651], [3.866, 10.595, 11.094], [6.16, 7.107, 4.071], [9.628, 10.334, 3.495], [1.41, 11.057, 8.964], [0.794, 0.555, 1.37], [9.851, 1.006, 6.061], [10.787, 3.704, 11.263], [1.645, 0.341, 5.323], [2.617, 2.527, 10.539], [3.259, 8.312, 4.038], [8.708, 8.848, 0.819], [8.109, 4.678, 1.745], [8.469, 2.676, 9.338], [1.257, 5.999, 6.3]], "O": [[1.651, 10.676, 7.025], [8.415, 0.249, 4.662], [7.192, 8.884, 3.89], [0.431, 1.807, 6.149], [7.311, 7.124, 5.81], [10.257, 0.535, 2.074], [1.209, 4.048, 9.899], [2.861, 10.215, 4.399], [4.722, 4.394, 6.284], [11.059, 11.127, 4.723], [8.14, 10.512, 2.129], [3.838, 3.183, 8.91], [10.137, 3.95, 9.154], [10.078, 8.803, 2.302], [2.117, 4.73, 4.847], [9.053, 2.708, 5.157], [7.889, 2.554, 2.272], [6.109, 6.353, 10.549], [2.619, 5.412, 7.795], [1.848, 7.487, 11.068], [8.621, 6.618, 0.762], [5.052, 7.774, 8.396], [7.407, 5.678, 3.317], [6.344, 0.505, 1.276], [10.832, 6.733, 5.684], [1.734, 0.956, 3.025], [2.182, 7.651, 5.6], [3.227, 1.53, 5.116], [7.769, 0.476, 8.681], [7.174, 2.054, 10.837], [10.92, 5.903, 10.733], [10.159, 4.275, 1.788], [4.849, 8.169, 5.409], [5.535, 10.718, 7.277], [11.034, 10.196, 9.325], [3.033, 10.039, 9.304], [0.078, 4.364, 6.621], [2.032, 7.599, 2.572], [9.514, 10.696, 7.122], [9.868, 1.877, 7.916], [4.414, 5.918, 3.89], [3.524, 5.734, 10.033], [5.637, 10.627, 10.003], [4.75, 2.267, 2.65], [9.832, 1.942, 11.047], [0.685, 7.008, 8.108], [4.059, 10.638, 1.799], [8.862, 8.344, 7.652], [5.696, 11.294, 3.945], [9.417, 8.932, 5.052], [1.02, 2.549, 0.727], [4.95, 8.251, 2.832], [8.722, 10.591, 10.972], [1.563, 1.717, 8.808], [6.215, 4.354, 1.048], [8.64, 4.341, 10.994], [4.29, 1.315, 10.891], [7.351, 3.641, 8.163], [1.993, 0.418, 10.978], [6.778, 8.697, 0.894], [9.344, 8.253, 10.285], [1.12, 9.843, 1.169], [4.461, 8.583, 11.067], [3.802, 3.666, 0.405]], "Te": [[0.763, 7.982, 1.242], [4.394, 4.876, 8.367], [3.924, 4.209, 4.591], [7.733, 8.978, 5.965], [5.876, 0.631, 8.672], [9.063, 6.191, 10.255], [5.994, 8.19, 10.048]]}}, "structure_relaxed_by_dft": {"cubic_cell_side_angstrom": 11.325, "positions_angstrom": {"Ba": [[8.795, 5.068, 6.514], [0.095, 3.324, 3.78]], "Bi": [[4.523, 5.748, 0.661], [3.954, 9.133, 7.172], [10.984, 8.641, 6.688], [7.154, 1.929, 4.222]], "Hf": [[6.092, 10.015, 2.385], [9.135, 10.02, 9.018], [8.36, 0.893, 0.846], [5.521, 2.393, 0.781], [0.21, 3.013, 7.984], [3.895, 0.67, 3.397], [1.49, 6.097, 9.658], [3.84, 10.58, 11.101], [6.199, 7.118, 4.068], [9.581, 10.319, 3.511], [1.41, 11.058, 8.959], [0.772, 0.525, 1.362], [9.851, 1.012, 6.053], [10.774, 3.698, 11.248], [1.632, 0.334, 5.299], [2.595, 2.519, 10.549], [3.311, 8.309, 4.055], [8.7, 8.85, 0.813], [8.104, 4.669, 1.729], [8.46, 2.674, 9.322], [1.278, 6.013, 6.286]], "O": [[1.649, 10.671, 7.015], [8.392, 0.243, 4.682], [7.251, 8.9, 3.873], [0.435, 1.797, 6.16], [7.361, 7.123, 5.79], [10.24, 0.529, 2.063], [1.205, 4.054, 9.927], [2.891, 10.214, 4.42], [4.642, 4.388, 6.29], [11.051, 11.136, 4.694], [8.132, 10.518, 2.112], [3.821, 3.191, 8.929], [10.14, 3.945, 9.147], [10.084, 8.824, 2.286], [2.126, 4.771, 4.8], [9.075, 2.715, 5.127], [7.889, 2.546, 2.256], [6.098, 6.373, 10.573], [2.585, 5.385, 7.816], [1.842, 7.436, 11.124], [8.605, 6.622, 0.757], [5.008, 7.754, 8.417], [7.408, 5.655, 3.309], [6.334, 0.505, 1.252], [10.868, 6.762, 5.673], [1.726, 0.911, 3.009], [2.264, 7.668, 5.658], [3.191, 1.567, 5.079], [7.769, 0.46, 8.698], [7.158, 2.054, 10.821], [10.892, 5.903, 10.72], [10.149, 4.26, 1.776], [4.917, 8.207, 5.405], [5.554, 10.71, 7.307], [11.049, 10.157, 9.315], [3.04, 10.045, 9.285], [0.104, 4.37, 6.599], [2.046, 7.598, 2.617], [9.544, 10.7, 7.136], [9.854, 1.9, 7.889], [4.433, 5.953, 3.947], [3.511, 5.728, 10.033], [5.628, 10.622, 10.019], [4.761, 2.26, 2.638], [9.809, 1.941, 11.016], [0.673, 7.023, 8.116], [4.059, 10.626, 1.806], [8.863, 8.349, 7.655], [5.699, 11.307, 3.938], [9.431, 8.945, 5.084], [0.994, 2.521, 0.727], [4.981, 8.246, 2.827], [8.745, 10.589, 10.968], [1.548, 1.721, 8.82], [6.209, 4.348, 1.037], [8.634, 4.349, 10.98], [4.27, 1.302, 10.87], [7.349, 3.641, 8.143], [1.977, 0.395, 10.976], [6.762, 8.729, 0.861], [9.341, 8.243, 10.284], [1.142, 9.799, 1.165], [4.435, 8.576, 11.067], [3.78, 3.656, 0.417]], "Te": [[0.773, 7.953, 1.292], [4.365, 4.878, 8.38], [3.922, 4.227, 4.576], [7.748, 8.972, 5.975], [5.879, 0.617, 8.695], [9.049, 6.201, 10.25], [5.961, 8.194, 10.048]]}}, "run_times": ["melt and quench on the learned potential PET-MAD-S 1.6 (with VASP's single points, to correct its pressure), 6 runs (98 to 103 atoms): 7,524 to 14,434 s each on 4 vCPUs (AMD EPYC).", "r²SCAN+rVV10 relaxation in VASP, 6 runs (98 to 103 atoms): 389 to 810 s each on 16 vCPUs (AMD EPYC, Intel Xeon).", "r²SCAN response to a field in VASP, 4 runs (98 to 101 atoms): 1,085 to 3,189 s each on 16 vCPUs (AMD EPYC, Intel Xeon).", "r²SCAN+rVV10 force constants in VASP, 4 runs (98 to 101 atoms): 500 to 925 s each on 16 vCPUs (AMD EPYC, Intel Xeon).", "r²SCAN+rVV10 elastic constants in VASP, 6 runs (98 to 103 atoms): 1,249 to 3,059 s each on 16 vCPUs (AMD EPYC, Intel Xeon).", "HSE06 levels in VASP, 4 runs (98 to 101 atoms): 315 to 520 s each on 16 vCPUs (AMD EPYC, Intel Xeon).", "r²SCAN optical spectrum in VASP, 4 runs (98 to 101 atoms): 903 to 1,223 s each on 16 vCPUs (AMD EPYC).", "r²SCAN response to a field in VASP (again, by damped steps, as the Born charges had missed their sum rule), 2 runs (100 atoms): 2,678 to 3,795 s each on 16 vCPUs (AMD EPYC)."]}